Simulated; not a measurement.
{"formula": "Ag6Ga3Al2", "space_group": "R-3m", "property": "orbital make-up of the electronic states", "method": {"name": "r²SCAN, with Löwdin's projections of the states", "program": "our DFT code", "known_error": "In our tests on 61 crystals, our DFT code and VASP agreed within 0.05 eV on a centre and 1 point on a share nine times in ten, but another choice of orbitals often changes a share by 10 to 60% of itself, and typically moves a centre by 0.1 eV, or by 0.3 for an early metal's d and 0.7 for a metal's p."}, "notes": ["Our DFT code projects the states on free atoms' orbitals, made orthogonal by Löwdin's method, and our own script averages over energy, so counts and shares are approximate.", "A shell's centre is the mean energy of the middle 80% of its filled states, over all its element's atoms, and its marks are the means around their 10% and 90% points. Its count includes its share of the bonds, so a formally empty shell has one too.", "Energies are from the Fermi level, and states are counted down to −12 eV, or −17 for Ga 4s, Ga 4p and Al 3p. A shell may have gaps between its marks, so its centre is a mean and needn't be a level. Weight in a distant band can pull a mark far out, and the centre too.", "Densities of states are of both spins, and are converged to about 5%, except beside narrow peaks and in dips. Those at the Fermi level are averaged over about 0.1 eV, so beside a steep edge they take in its tail.", "The rest of the states lies in shells that aren't named, such as most elements' outer s, or in no orbital, as between the atoms. Most metals' empty p shells aren't projected on, so their neighbours' counts and shares take in part of that weight."], "structure": {"cell": {"a": 2.938, "c": 74.219}, "sites": [["Ag", "6c", 0, 0, 0.0915], ["Ag", "6c", 0, 0, 0.1828], ["Ag", "6c", 0, 0, 0.3638], ["Ga", "3a", 0, 0, 0], ["Ga", "6c", 0, 0, 0.2725], ["Al", "6c", 0, 0, 0.4545]], "relaxed_in": "r²SCAN", "starting_structure": "a calculated one from the Alexandria database"}, "values": {"filled_shells": {"Ag 4d": {"electrons_per_atom": 9.8, "centre_eV": -5.37, "lower_mark_eV": -6.6, "upper_mark_eV": -4.0}, "Ga 4s": {"electrons_per_atom": 1.3, "centre_eV": -6.01, "lower_mark_eV": -9.9, "upper_mark_eV": -1.2}, "Ga 4p": {"electrons_per_atom": 2.2, "centre_eV": -3.99, "lower_mark_eV": -8.5, "upper_mark_eV": -0.6}, "Al 3p": {"electrons_per_atom": 2.4, "centre_eV": -4.03, "lower_mark_eV": -8.0, "upper_mark_eV": -0.6}}, "states_at_the_fermi_level_per_eV_per_atom": 0.32, "mean_states_per_eV_per_atom_in_ranges_from_the_fermi_level": {"−1.5 to 0 eV": 0.31, "−0.3 to 0 eV": 0.31, "0 to 0.3 eV": 0.3, "0 to 1.5 eV": 0.29}, "shares_at_the_fermi_level_percent": {"Ga 4p": 30, "Al 3p": 20, "Ga 4s": 12, "Ag 4d": 10, "the rest": 28}, "states_at_the_fermi_level_per_eV_per_atom_of_its_element": {"Ag 4d": 0.061, "Ga 4s": 0.14, "Ga 4p": 0.35, "Al 3p": 0.35}}, "ground_state": {"method": "r²SCAN", "program": "our DFT code", "energy_above_hull_meV_per_atom": 65, "magnetic_order": "none"}, "notes_on_the_results": {"notes": ["Within 1.5 eV of the Fermi level the density of states, per eV and atom and averaged over about 0.1 eV, is highest (0.33) at −0.70 eV. Within 1.5 eV of the Fermi level it is lowest (0.27) at +1.25 eV."]}, "run_times": {"this_property": ["Our DFT code, r²SCAN single point with density of states (11 atoms, 14×14×14 k-mesh, 26×26×26 k-mesh for the density of states): 3.5 min on 16 vCPUs (Intel Xeon)."]}}